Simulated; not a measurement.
{"formula": "K2AgFeCl6", "space_group": "P2_1/c", "property": "magnetic ground state among collinear orders", "method": {"name": "r²SCAN+U+rVV10 (U = 2.5 eV on Fe)", "program": "dft", "known_error": "On oxides and halides with a U in our tests, it told rightly whether a magnet has a net moment or is an antiferromagnet in 158 of 184, missed measured ordered moments by 0.3 μB on average, and gave an order to 10 of 11 that really have none. Its competing phases and elements may have used any of our builds. Put on one zero, their energies agreed within 0.13 meV per atom in nine of ten, but about one magnetic run in fifty ended in another state."}, "notes": ["The moments are spins alone, and a site's is that within a sphere whose radius is about 0.4 of its atom's shortest bond.", "A label such as Cl1 counts that element's sites, in the structure's order.", "In our tests on five chlorides and bromides, the gap in r²SCAN with a U was up to 1.5 eV too narrow."], "caution": "Some of these results are doubtful; see the notes after them.", "values": {"magnetic_order": "antiferromagnetic", "kind_of_order_is_decided_in_this_method": true, "net_moment_μB_per_formula_unit": 0.0, "site_moments_μB": {"Fe": [4.02, -4.02], "Cl1": [0.09, -0.09], "Cl2": [0.09, -0.09], "Cl3": [0.08, -0.08]}, "list_of_orders": [{"order": "the ground state's order (spins opposed in none of the Fe–Fe pairs at 6.90 Å, all at 7.01 Å and none at 7.13 Å)", "energy_meV_per_magnetic_atom": -29}, {"order": "spins opposed in all of the Fe–Fe pairs at 6.90 Å, half at 7.01 Å and all at 7.13 Å", "energy_meV_per_magnetic_atom": -27}, {"order": "spins opposed in all of the Fe–Fe pairs at 6.90 Å, all at 7.01 Å and none at 7.13 Å", "energy_meV_per_magnetic_atom": -24}, {"order": "spins opposed in none of the Fe–Fe pairs at 6.90 Å, half at 7.01 Å and all at 7.13 Å", "energy_meV_per_magnetic_atom": -23}, {"order": "parallel spins", "energy_meV_per_magnetic_atom": 0}]}, "structure": {"cell": {"a": 6.904, "b": 7.127, "c": 12.073, "beta": 124.57}, "sites": [["K", "4e", 0.2312, 0.0635, 0.7506], ["Ag", "2a", 0, 0, 0], ["Fe", "2d", 0.5, 0, 0.5], ["Cl", "4e", 0.1786, 0.188, 0.4629], ["Cl", "4e", 0.28, 0.7179, 0.466], ["Cl", "4e", 0.3364, 0.0058, 0.2639]], "relaxed_in": "r²SCAN+U+rVV10 (U = 2.5 eV on Fe)", "starting_structure": "a calculated one from the Alexandria database"}, "ground_state": {"method": "r²SCAN+U+rVV10", "program": "dft", "energy_above_hull_meV_per_atom": 0}, "notes_on_the_results": {"notes": ["By their coarse meshes of k-points, the list's energies can be several meV off.", "Spins are parallel out to 6.90 Å, and opposed in all of the Fe–Fe pairs at 7.01 Å and in all at 7.04 Å. The spins form alternating (001) layers, 5.0 Å apart. With its spins parallel, the net moment is 5.00 μB per formula unit, which counts the spin outside the spheres too.", "This is the lowest state found from nine collinear starts. The list's distances and energies, per Fe, are from rougher runs with fewer k-points, on the structure relaxed from parallel spins. With the full k-points, and relaxed only where that promised a gain, this state lies 29 meV per Fe below parallel spins. Relaxing this order promised next to no gain, so its structure is the one to which the parallel start relaxed. The list leaves out further states, from −23 up."]}}